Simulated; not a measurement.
{"formula": "CsNaIn2I4", "space_group": "P2/m", "property": "orbital make-up of the electronic states", "method": {"name": "r²SCAN+rVV10, with Löwdin's projections of the states", "program": "our DFT code", "known_error": "In our tests on 61 crystals, our DFT code and VASP agreed within 0.05 eV on a centre and 1 point on a share nine times in ten, but another choice of orbitals often changes a share by 10 to 60% of itself, and typically moves a centre by 0.1 eV, or by 0.3 for an early metal's d and 0.7 for a metal's p."}, "notes": ["Our DFT code projects the states on free atoms' orbitals, made orthogonal by Löwdin's method, and our own script averages over energy, so counts and shares are approximate.", "A shell's centre is the mean energy of the middle 80% of its filled states, over all its element's atoms, and its marks are the means around their 10% and 90% points. Its count includes its share of the bonds, so a formally empty shell has one too.", "Energies are from the valence-band top, and states are counted down to −17 eV. A shell may have gaps between its marks, so its centre is a mean and needn't be a level. Weight in a distant band can pull a mark far out, and the centre too.", "The shares of the highest filled and the lowest empty state are means over any states that are degenerate with them. Those within 0.3 eV can differ, since a flatter band nearby can outweigh that state.", "The rest of the states lies in shells that aren't named, such as most elements' outer s, or in no orbital, as between the atoms. Most metals' empty p shells aren't projected on, so their neighbours' counts and shares take in part of that weight.", "The empty d shell of Cs isn't projected on, so the other atoms' shares take in part of that weight.", "These states are calculated without spin–orbit coupling, which would split Cs 5p, I 5p and In 5p.", "The remaining notes are on the crystal's structure and ground state.", "The gap of a halide in r²SCAN+rVV10 is typically 25 to 35% too narrow, by our tests."], "values": {"filled_shells": {"Cs 5p": {"electrons_per_atom": 6.0, "centre_eV": -8.21, "lower_mark_eV": -8.3, "upper_mark_eV": -8.0}, "In 5s": {"electrons_per_atom": 2.0, "centre_eV": -3.1, "lower_mark_eV": -4.5, "upper_mark_eV": -0.2}, "In 5p": {"electrons_per_atom": 0.9, "centre_eV": null, "lower_mark_eV": null, "upper_mark_eV": -2.0}, "I 5p": {"electrons_per_atom": 5.5, "centre_eV": -2.18, "lower_mark_eV": -3.4, "upper_mark_eV": -1.2}}, "shares_within_0.3_eV_of_the_valence_band_top_percent": {"I 5p": 53, "In 5s": 43, "the rest": 4}, "shares_within_0.3_eV_of_the_conduction_band_bottom_percent": {"In 5p": 71, "I 5p": 6, "the rest": 22}, "shares_of_the_highest_filled_state_percent": {"I 5p": 56, "In 5s": 42, "the rest": 3}, "shares_of_the_lowest_empty_state_percent": {"In 5p": 66, "I 5p": 2, "the rest": 32}}, "structure": {"cell": {"a": 8.567, "b": 4.92, "c": 8.715, "beta": 108.9}, "sites": [["Cs", "1a", 0, 0, 0], ["Na", "1f", 0, 0.5, 0.5], ["In", "1e", 0.5, 0.5, 0], ["In", "1g", 0.5, 0, 0.5], ["I", "2m", 0.2453, 0, 0.7274], ["I", "2n", 0.2579, 0.5, 0.2794]], "relaxed_in": "r²SCAN+rVV10", "starting_structure": "a calculated one from the Alexandria database"}, "ground_state": {"method": "r²SCAN+rVV10", "program": "our DFT code", "energy_above_hull_meV_per_atom": 96, "magnetic_order": "none"}, "notes_on_the_results": {"notes": ["Part of In 5p lies far down, among the s bands, which pull its lower mark down to −12.3 eV, and can pull its centre too, which comes out at −3.74 eV, so neither is given as a value.", "The highest energy at which Cs 5p holds most of the states is −8.08 eV, and the next band begins 3.45 eV above that."]}, "run_times": {"this_property": ["Our DFT code, r²SCAN+rVV10 single point with density of states (8 atoms, 45 k-points, 539-point k-mesh for the density of states): 24 s on 16 vCPUs (Intel Xeon)."]}}